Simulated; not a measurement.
{"material": "amorphous Hf₀.₈Al₀.₂O₁.₉ on monolayer MoTe₂", "family": "amorphous insulators on monolayer channels", "design": {"channel": "MoTe2", "host": "Hf", "guest": "Al", "share": 0.2, "nitrogen": 0}, "what": "one periodic stack of amorphous Hf₀.₈Al₀.₂O₁.₉ and monolayer MoTe₂, with two interfaces", "formula": "Al10Hf40Mo12H8O99Te24", "method": "A stack is periodic, with one perfect trigonal prismatic sheet of 12 formula units between the two faces of a film of the insulator. The film was melted and quenched alone by the learned potential PET-MAD, with every mass set to 25 u, and four hydrogens on each face, which extra anions balance (two H₂O in an oxide). Restraints kept it within 21 Å, the anions apart, and each hydrogen on an anion near its face. That potential, with D3's dispersion, laid the sheet on the film and set the stack's height. Then r²SCAN+rVV10 relaxed its atoms for up to about eight steps at Γ, and r²SCAN at one other k-point lined up the sheet and the film's middle by the potentials at their atoms. The insulator's edges are medians over 6 cells of the glass alone, which PET-MAD quenched and r²SCAN relaxed. They are from PBE0 with 1/ε∞ of exact exchange, in one snapshot of PET-MAD's zero-point and 300 K vibrations. The sheet is cut from the 2H crystal, as r²SCAN+rVV10 relaxes that. Its edges are the free sheet's in HSE06, each moved as spin–orbit coupling moves r²SCAN's. The code is our DFT code, but for the crystal, the spin–orbit shifts and the glass's ε∞, which are VASP's.", "check_against_measurements": {"summary": "This method failed its check, against 20 barriers for holes by photoemission on MoS₂ and WS₂ of one or more layers. A change of insulator was 1.31 eV off (root mean square), where 0.5 was allowed and predicting no change gives 1.28. The values were 1.0 eV off, and the worst, one each of TiO₂ and ZnO, 2.5 eV. Three changes of channel on silica were 0.95 eV off, against 0.57. Six conduction edges by internal photoemission were from 0.4 eV too low to 1.4 eV too high. These figures are from before hydrogen was tethered to the anions in the melt. The channel's gap, which the barrier for electrons subtracts, is unchecked, as are the density, the permittivity and the bonds.", "properties": {}}, "caveats": ["The barriers rest on the dipoles of the film's faces, which the potential and the assumed amount of hydrogen set, and the standard errors leave that out. The potential feels no long-range field, and nothing keeps a film unpolarised. So a stack's barriers are for the film's middle, between faces whose own can differ by 2 eV. An insulator that is grown on a sheet may meet it quite differently, and its screening of the sheet's gap isn't included.", "A stack has a gap if r²SCAN gives it over 0.3 eV at its one k-point. The others are averaged in, and the mean is unsound if they are the majority.", "By our own rule, a cell is partly crystallised if its cations' strongest Bragg peak is over half a perfect crystal's. Glassy ones have 0.15 to 0.4 of it, and some lie between.", "The hybrid's gaps of these glasses can miss those of real films by about 2 eV either way. Silica's is 9.9 eV against a measured 8.9 (Afanas'ev and Stesmans, 2000).", "The quick quench leaves defects in some films, such as molecules of water, or silicon with under four anions."], "this_stack": {"electron_barrier_ev": 1.762, "hole_barrier_ev": 3.254, "r2scan_gap_at_one_k_point_ev": 1.519}, "mean_of_all_stacks": {"electron_barrier_ev": 1.802, "hole_barrier_ev": 3.215, "percent_with_a_gap": 100.0}, "partly_crystallised": false, "strongest_bragg_peak_of_the_cations": 0.282, "closest_pair_across_without_hydrogen": {"atoms": "Te–O", "angstrom": 3.13}, "hydrogens_on_no_anion": 0, "oxygens_with_two_or_more_hydrogens": 0, "quench_ps": 13.8, "structure_from_learned_potential": {"lattice_angstrom": [[12.271, 0.0, 0.0], [-6.135, 10.627, 0.0], [0.0, 0.0, 23.063]], "sites_fractional": [["Mo", 0.1746, 0.6567, 0.0843], ["Te", 0.8408, 0.3247, 0.0059], ["Te", 0.8419, 0.3254, 0.1619], ["Mo", 0.3418, 0.9925, 0.0847], ["Te", 0.0086, 0.6569, 0.0077], ["Te", 0.0074, 0.6587, 0.162], ["Mo", 0.1749, 0.1587, 0.0828], ["Te", 0.8429, 0.8252, 0.0041], ["Te", 0.84, 0.8244, 0.1606], ["Mo", 0.3424, 0.4922, 0.0822], ["Te", 0.0087, 0.1591, 0.0049], ["Te", 0.0075, 0.1573, 0.1607], ["Mo", 0.5098, 0.8254, 0.0829], ["Te", 0.1753, 0.4925, 0.0047], ["Te", 0.1768, 0.4909, 0.1614], ["Mo", 0.5081, 0.3245, 0.0828], ["Te", 0.1756, 0.9908, 0.0056], ["Te", 0.1735, 0.9931, 0.1613], ["Mo", 0.6753, 0.6584, 0.0821], ["Te", 0.341, 0.324, 0.0044], ["Te", 0.3419, 0.3253, 0.16], ["Mo", 0.842, 0.9915, 0.0824], ["Te", 0.5089, 0.6588, 0.0041], ["Te", 0.5099, 0.6593, 0.1599], ["Mo", 0.6752, 0.1587, 0.0842], ["Te", 0.3415, 0.8257, 0.0075], ["Te", 0.3422, 0.8227, 0.1605], ["Mo", 0.8404, 0.4909, 0.0842], ["Te", 0.5089, 0.1567, 0.0063], ["Te", 0.5089, 0.1596, 0.1622], ["Mo", 0.0079, 0.8254, 0.0837], ["Te", 0.6756, 0.4911, 0.0049], ["Te", 0.6727, 0.4913, 0.1606], ["Mo", 0.009, 0.3255, 0.0833], ["Te", 0.6752, 0.9929, 0.0051], ["Te", 0.6761, 0.991, 0.1608], ["Hf", 0.7787, 0.2759, 0.5252], ["O", 0.0377, 0.4321, 0.7068], ["Hf", 0.8651, 0.3009, 0.379], ["O", 0.1657, 0.7189, 0.5007], ["Hf", 0.3365, 0.3879, 0.8165], ["Hf", 0.3339, 0.8609, 0.4591], ["Al", 0.49, 0.0461, 0.5507], ["O", 0.4662, 0.5135, 0.2786], ["O", 0.2192, 0.2052, 0.8479], ["Hf", 0.4749, 0.2973, 0.5592], ["O", 0.3917, 0.4085, 0.531], ["Al", 0.8822, 0.8451, 0.5373], ["O", 0.7599, 0.3081, 0.7177], ["O", 0.7372, 0.6009, 0.2897], ["O", 0.2741, 0.1591, 0.5789], ["O", 0.0043, 0.2486, 0.3937], ["Al", 0.4481, 0.8453, 0.6287], ["O", 0.3671, 0.2147, 0.4726], ["O", 0.2433, 0.8829, 0.2878], ["O", 0.3609, 0.0271, 0.7479], ["O", 0.4986, 0.7972, 0.6889], ["O", 0.1598, 0.3223, 0.2976], ["O", 0.4927, 0.9563, 0.2734], ["O", 0.9003, 0.1802, 0.693], ["O", 0.1249, 0.2185, 0.5241], ["O", 0.4112, 0.3699, 0.6357], ["Hf", 0.3621, 0.8064, 0.3152], ["O", 0.0454, 0.954, 0.5523], ["O", 0.2036, 0.9586, 0.4377], ["O", 0.7677, 0.8577, 0.578], ["O", 0.3536, 0.5234, 0.3967], ["O", 0.5499, 0.9837, 0.4988], ["Hf", 0.4181, 0.633, 0.5432], ["O", 0.0384, 0.4961, 0.4122], ["O", 0.118, 0.6347, 0.7894], ["O", 0.4971, 0.4271, 0.8715], ["O", 0.4743, 0.8756, 0.3871], ["Hf", 0.8577, 0.6098, 0.3452], ["Hf", 0.6173, 0.4449, 0.7967], ["O", 0.8716, 0.5407, 0.6756], ["O", 0.4344, 0.2911, 0.7805], ["O", 0.7272, 0.9727, 0.671], ["Hf", 0.941, 0.4871, 0.7612], ["O", 0.9389, 0.9224, 0.8011], ["O", 0.0697, 0.564, 0.5841], ["Hf", 0.3206, 0.5074, 0.3133], ["O", 0.1732, 0.9156, 0.8126], ["O", 0.1576, 0.6772, 0.6754], ["Al", 0.0851, 0.5607, 0.3424], ["Hf", 0.5066, 0.7246, 0.4085], ["O", 0.8148, 0.7479, 0.4763], ["O", 0.4942, 0.7475, 0.8183], ["O", 0.4977, 0.5287, 0.7721], ["O", 0.3323, 0.8926, 0.6572], ["O", 0.7115, 0.2673, 0.4379], ["O", 0.3918, 0.7322, 0.4748], ["O", 0.2739, 0.505, 0.8366], ["O", 0.2595, 0.3287, 0.7366], ["O", 0.5876, 0.4124, 0.4833], ["O", 0.4626, 0.1831, 0.6489], ["Hf", 0.8209, 0.8622, 0.4062], ["Hf", 0.1283, 0.8635, 0.3599], ["O", 0.9889, 0.7583, 0.8804], ["Hf", 0.7667, 0.5636, 0.5119], ["O", 0.6456, 0.4543, 0.5928], ["O", 0.795, 0.4147, 0.3455], ["O", 0.3532, 0.8233, 0.7679], ["O", 0.2327, 0.4933, 0.5261], ["O", 0.1885, 0.0489, 0.3359], ["Hf", 0.3743, 0.2464, 0.7032], ["Hf", 0.4211, 0.4229, 0.4415], ["O", 0.967, 0.3278, 0.5086], ["Hf", 0.8863, 0.7342, 0.8113], ["O", 0.751, 0.0445, 0.7883], ["O", 0.5555, 0.4765, 0.3804], ["O", 0.664, 0.7264, 0.365], ["O", 0.5101, 0.2432, 0.3518], ["O", 0.5533, 0.8229, 0.5764], ["O", 0.5176, 0.6104, 0.6138], ["O", 0.4428, 0.0479, 0.4205], ["O", 0.7767, 0.1193, 0.571], ["O", 0.8866, 0.3439, 0.8126], ["Hf", 0.2893, 0.6763, 0.8252], ["Hf", 0.5689, 0.9049, 0.7649], ["O", 0.7034, 0.6566, 0.8291], ["O", 0.2354, 0.7817, 0.3838], ["Hf", 0.7401, 0.1482, 0.6567], ["Hf", 0.7039, 0.9553, 0.5257], ["O", 0.9968, 0.7563, 0.7399], ["Hf", 0.9741, 0.1722, 0.473], ["O", 0.666, 0.8893, 0.437], ["Hf", 0.7092, 0.2062, 0.7941], ["Hf", 0.185, 0.081, 0.5007], ["Hf", 0.0987, 0.0203, 0.637], ["O", 0.5401, 0.0191, 0.6179], ["O", 0.5184, 0.617, 0.4761], ["O", 0.9432, 0.7975, 0.3717], ["O", 0.4492, 0.7029, 0.3219], ["O", 0.789, 0.5559, 0.424], ["O", 0.3647, 0.0963, 0.8877], ["O", 0.1975, 0.4382, 0.6397], ["Hf", 0.3502, 0.1417, 0.3892], ["Hf", 0.6448, 0.3733, 0.4002], ["O", 0.1048, 0.8486, 0.6408], ["Hf", 0.8565, 0.0037, 0.7374], ["Hf", 0.65, 0.786, 0.6499], ["O", 0.5536, 0.0277, 0.8286], ["Hf", 0.1966, 0.8195, 0.7283], ["O", 0.718, 0.6641, 0.6705], ["O", 0.1988, 0.0813, 0.7129], ["O", 0.5683, 0.2058, 0.5367], ["O", 0.9865, 0.4022, 0.3069], ["Hf", 0.1922, 0.7674, 0.5892], ["O", 0.6364, 0.3021, 0.8252], ["Al", 0.1248, 0.5311, 0.6484], ["O", 0.6848, 0.8137, 0.7479], ["Hf", 0.0882, 0.2947, 0.7053], ["O", 0.2956, 0.2816, 0.3822], ["O", 0.8577, 0.4682, 0.5153], ["Hf", 0.0862, 0.5209, 0.501], ["O", 0.7574, 0.3033, 0.6108], ["O", 0.5952, 0.0758, 0.72], ["O", 0.0303, 0.1462, 0.7634], ["O", 0.3235, 0.7129, 0.5924], ["Hf", 0.2388, 0.3374, 0.584], ["O", 0.3039, 0.8075, 0.8782], ["O", 0.327, 0.9394, 0.5405], ["Al", 0.59, 0.6838, 0.7956], ["O", 0.8757, 0.9791, 0.4882], ["Hf", 0.0988, 0.1578, 0.3538], ["Al", 0.4523, 0.0483, 0.6831], ["O", 0.7854, 0.128, 0.4637], ["O", 0.9329, 0.9183, 0.6741], ["Hf", 0.6155, 0.0525, 0.4138], ["O", 0.6096, 0.4217, 0.7031], ["O", 0.9237, 0.0076, 0.3532], ["O", 0.8788, 0.7046, 0.5728], ["Hf", 0.9024, 0.7139, 0.6612], ["O", 0.0896, 0.1021, 0.4356], ["Hf", 0.3744, 0.9757, 0.8348], ["O", 0.8186, 0.5443, 0.793], ["O", 0.0333, 0.6659, 0.3227], ["O", 0.1108, 0.1951, 0.6401], ["Al", 0.5751, 0.5122, 0.6471], ["O", 0.2226, 0.606, 0.3031], ["Al", 0.6021, 0.5849, 0.321], ["Al", 0.7278, 0.3978, 0.6621], ["O", 0.7331, 0.1419, 0.3475], ["Hf", 0.1247, 0.0657, 0.795], ["H", 0.2736, 0.9527, 0.2613], ["H", 0.0881, 0.3346, 0.2902], ["H", 0.5803, 0.0082, 0.2832], ["H", 0.9413, 0.4003, 0.2722], ["H", 0.9969, 0.6956, 0.9021], ["H", 0.1205, 0.8566, 0.8436], ["H", 0.4844, 0.3547, 0.8936], ["H", 0.321, 0.1424, 0.8798]]}, "structure_after_r2scan": {"lattice_angstrom": [[12.271, 0.0, 0.0], [-6.135, 10.627, 0.0], [0.0, 0.0, 23.063]], "sites_fractional": [["Mo", 0.2126, 0.6285, 0.0811], ["Te", 0.881, 0.2956, 0.0038], ["Te", 0.8805, 0.2974, 0.1585], ["Mo", 0.3822, 0.9645, 0.0811], ["Te", 0.0475, 0.6301, 0.003], ["Te", 0.0462, 0.6291, 0.1593], ["Mo", 0.2126, 0.1315, 0.0809], ["Te", 0.8794, 0.7985, 0.0045], ["Te", 0.8806, 0.7966, 0.1601], ["Mo", 0.3839, 0.4668, 0.0819], ["Te", 0.046, 0.1301, 0.003], ["Te", 0.0482, 0.1307, 0.1606], ["Mo", 0.5496, 0.7975, 0.0827], ["Te", 0.2154, 0.463, 0.0033], ["Te", 0.217, 0.4655, 0.1596], ["Mo", 0.5485, 0.2959, 0.0804], ["Te", 0.2127, 0.9628, 0.0035], ["Te", 0.214, 0.9655, 0.1568], ["Mo", 0.7141, 0.6297, 0.0816], ["Te", 0.3809, 0.298, 0.0044], ["Te", 0.3824, 0.2977, 0.1591], ["Mo", 0.8811, 0.9655, 0.0826], ["Te", 0.5494, 0.6328, 0.0033], ["Te", 0.5512, 0.6324, 0.1601], ["Mo", 0.7124, 0.1289, 0.0818], ["Te", 0.3831, 0.7959, 0.0044], ["Te", 0.3777, 0.7943, 0.1589], ["Mo", 0.8805, 0.464, 0.0806], ["Te", 0.5482, 0.1292, 0.0021], ["Te", 0.5471, 0.1313, 0.1596], ["Mo", 0.0462, 0.7957, 0.0814], ["Te", 0.7143, 0.4642, 0.0023], ["Te", 0.7138, 0.4618, 0.1592], ["Mo", 0.0494, 0.2969, 0.082], ["Te", 0.714, 0.9634, 0.0038], ["Te", 0.7144, 0.9646, 0.1611], ["Hf", 0.7681, 0.2817, 0.5254], ["O", 0.0298, 0.4393, 0.7072], ["Hf", 0.856, 0.3043, 0.38], ["O", 0.1541, 0.722, 0.5], ["Hf", 0.3284, 0.4033, 0.8167], ["Hf", 0.3233, 0.8641, 0.4581], ["Al", 0.48, 0.0495, 0.5497], ["O", 0.4483, 0.5098, 0.2816], ["O", 0.2107, 0.2214, 0.8494], ["Hf", 0.4659, 0.299, 0.5628], ["O", 0.3827, 0.4081, 0.5336], ["Al", 0.872, 0.8507, 0.538], ["O", 0.7546, 0.3199, 0.7181], ["O", 0.7212, 0.5983, 0.2903], ["O", 0.2625, 0.1592, 0.58], ["O", 0.9934, 0.2507, 0.3951], ["Al", 0.4356, 0.8511, 0.63], ["O", 0.355, 0.217, 0.4718], ["O", 0.2397, 0.889, 0.2908], ["O", 0.3839, 0.0826, 0.7468], ["O", 0.4883, 0.8045, 0.6899], ["O", 0.1438, 0.3207, 0.2988], ["O", 0.4924, 0.9539, 0.2746], ["O", 0.8953, 0.1874, 0.6907], ["O", 0.1162, 0.223, 0.5251], ["O", 0.3985, 0.369, 0.6396], ["Hf", 0.355, 0.8087, 0.3145], ["O", 0.0348, 0.9586, 0.5533], ["O", 0.1933, 0.9608, 0.4379], ["O", 0.755, 0.8594, 0.5787], ["O", 0.3407, 0.5234, 0.3997], ["O", 0.5393, 0.9863, 0.4984], ["Hf", 0.4087, 0.6382, 0.5445], ["O", 0.0315, 0.5002, 0.4116], ["O", 0.1156, 0.6536, 0.7851], ["O", 0.4898, 0.4507, 0.8732], ["O", 0.4637, 0.8775, 0.3882], ["Hf", 0.8452, 0.6137, 0.3449], ["Hf", 0.6103, 0.4585, 0.8002], ["O", 0.8599, 0.5476, 0.6755], ["O", 0.4285, 0.3095, 0.786], ["O", 0.7167, 0.9784, 0.6718], ["Hf", 0.9299, 0.4951, 0.7595], ["O", 0.9344, 0.9321, 0.8008], ["O", 0.0591, 0.5648, 0.5822], ["Hf", 0.3043, 0.5044, 0.3158], ["O", 0.1733, 0.9313, 0.8071], ["O", 0.1465, 0.6801, 0.6727], ["Al", 0.074, 0.5643, 0.3412], ["Hf", 0.4943, 0.725, 0.4099], ["O", 0.8049, 0.7533, 0.477], ["O", 0.4884, 0.7633, 0.8177], ["O", 0.4917, 0.543, 0.7711], ["O", 0.3229, 0.903, 0.6598], ["O", 0.7011, 0.2694, 0.4385], ["O", 0.3796, 0.7341, 0.4757], ["O", 0.2674, 0.5244, 0.8323], ["O", 0.2507, 0.3307, 0.7382], ["O", 0.5778, 0.4162, 0.4852], ["O", 0.4625, 0.1961, 0.6447], ["Hf", 0.8079, 0.8632, 0.4065], ["Hf", 0.117, 0.8643, 0.3601], ["O", 0.9951, 0.7679, 0.8774], ["Hf", 0.7536, 0.5689, 0.5115], ["O", 0.634, 0.4578, 0.5966], ["O", 0.7852, 0.4192, 0.348], ["O", 0.3487, 0.8494, 0.7668], ["O", 0.2253, 0.4963, 0.5265], ["O", 0.174, 0.0494, 0.3364], ["Hf", 0.3735, 0.2466, 0.7098], ["Hf", 0.4086, 0.4228, 0.4435], ["O", 0.956, 0.3336, 0.507], ["Hf", 0.8809, 0.7436, 0.8134], ["O", 0.7476, 0.0583, 0.7868], ["O", 0.5415, 0.4765, 0.3824], ["O", 0.6509, 0.7254, 0.3665], ["O", 0.5002, 0.2473, 0.3536], ["O", 0.5417, 0.8271, 0.5777], ["O", 0.5035, 0.6127, 0.6165], ["O", 0.4316, 0.0504, 0.4203], ["O", 0.7676, 0.1235, 0.5707], ["O", 0.8807, 0.3568, 0.8126], ["Hf", 0.2884, 0.6993, 0.8241], ["Hf", 0.5659, 0.9199, 0.7637], ["O", 0.6975, 0.6695, 0.8299], ["O", 0.2253, 0.7831, 0.3838], ["Hf", 0.7347, 0.1547, 0.6559], ["Hf", 0.693, 0.9586, 0.5259], ["O", 0.9837, 0.7617, 0.7399], ["Hf", 0.964, 0.175, 0.4743], ["O", 0.6546, 0.8899, 0.4384], ["Hf", 0.7029, 0.2186, 0.7943], ["Hf", 0.1751, 0.0835, 0.5009], ["Hf", 0.0922, 0.0262, 0.6379], ["O", 0.5296, 0.0233, 0.6172], ["O", 0.5076, 0.619, 0.4786], ["O", 0.9316, 0.8005, 0.3721], ["O", 0.4358, 0.7005, 0.3248], ["O", 0.7759, 0.5619, 0.424], ["O", 0.3587, 0.1142, 0.8854], ["O", 0.1883, 0.4426, 0.6397], ["Hf", 0.3384, 0.1439, 0.3884], ["Hf", 0.6351, 0.3767, 0.4018], ["O", 0.0933, 0.8511, 0.6414], ["Hf", 0.8504, 0.0109, 0.7376], ["Hf", 0.6385, 0.7908, 0.6508], ["O", 0.551, 0.0416, 0.8278], ["Hf", 0.1777, 0.8158, 0.727], ["O", 0.7038, 0.6675, 0.6727], ["O", 0.1888, 0.0862, 0.7145], ["O", 0.5587, 0.2086, 0.5353], ["O", 0.974, 0.4047, 0.3071], ["Hf", 0.1793, 0.7709, 0.5876], ["O", 0.6315, 0.3151, 0.826], ["Al", 0.1133, 0.5333, 0.6471], ["O", 0.6786, 0.8243, 0.7485], ["Hf", 0.0818, 0.3022, 0.7061], ["O", 0.2827, 0.2834, 0.3824], ["O", 0.8404, 0.4708, 0.5155], ["Hf", 0.0828, 0.5248, 0.4997], ["O", 0.7471, 0.3087, 0.6111], ["O", 0.5909, 0.0859, 0.7183], ["O", 0.0206, 0.1559, 0.765], ["O", 0.3123, 0.7201, 0.5927], ["Hf", 0.2306, 0.3389, 0.5861], ["O", 0.3014, 0.8302, 0.8764], ["O", 0.3164, 0.9426, 0.5406], ["Al", 0.5831, 0.6962, 0.7968], ["O", 0.8651, 0.9824, 0.4899], ["Hf", 0.0862, 0.158, 0.3543], ["Al", 0.4491, 0.0609, 0.6808], ["O", 0.7749, 0.1297, 0.4637], ["O", 0.9228, 0.9246, 0.6736], ["Hf", 0.605, 0.0554, 0.4136], ["O", 0.5979, 0.4244, 0.7063], ["O", 0.9105, 0.0098, 0.355], ["O", 0.8673, 0.7097, 0.5736], ["Hf", 0.8879, 0.7201, 0.6613], ["O", 0.0781, 0.104, 0.4367], ["Hf", 0.3733, 0.9988, 0.832], ["O", 0.8119, 0.5551, 0.7941], ["O", 0.0214, 0.6692, 0.323], ["O", 0.1014, 0.1989, 0.6418], ["Al", 0.5589, 0.5136, 0.6508], ["O", 0.2117, 0.6073, 0.303], ["Al", 0.5867, 0.5829, 0.322], ["Al", 0.7152, 0.4038, 0.6617], ["O", 0.7235, 0.1463, 0.348], ["Hf", 0.1186, 0.0806, 0.7967], ["H", 0.2566, 0.9482, 0.2595], ["H", 0.0733, 0.3342, 0.2901], ["H", 0.5778, 0.0184, 0.2827], ["H", 0.9301, 0.3993, 0.2713], ["H", 0.0106, 0.7145, 0.9028], ["H", 0.1244, 0.8714, 0.8386], ["H", 0.4731, 0.3832, 0.9], ["H", 0.3212, 0.1673, 0.8817]]}, "definitions": "The barrier for holes is the channel's valence edge less the insulator's, and that for electrons is the insulator's conduction edge less the channel's. By our own rule, the glass's valence edge passes over one filled level for every 20 anions, which in oxides usually puts it 0.2 to 0.7 eV under the highest, and with nitrogen can put it further. Its conduction edge passes over up to as many empty levels that are spread over fewer than ten atoms.", "run_times": ["r²SCAN and HSE06 on the channel in our DFT code, 2 runs (3 to 12 atoms): 17 to 235 s each on 16 vCPUs (AMD EPYC, Intel Xeon).", "melt, quench and vibrations of the glass with PET-MAD, 6 runs (116 atoms): 1,861 to 2,797 s each on 4 vCPUs (AMD EPYC).", "r²SCAN relaxation of the glass in our DFT code, 6 runs (116 atoms): 190 to 754 s each on 16 vCPUs (AMD EPYC, Intel Xeon).", "levels of the glass in our DFT code, once with HSE06 and twice with dielectric-dependent PBE0, 6 runs (116 atoms): 586 to 992 s each on 16 vCPUs (AMD EPYC, Intel Xeon).", "melt and quench of the film with PET-MAD, 16 runs (157 atoms): 2,080 to 4,168 s each on 4 vCPUs (AMD EPYC).", "relaxation of the sheet on the film with PET-MAD and D3, 16 runs (193 atoms): 593 to 836 s each on 4 vCPUs (AMD EPYC).", "r²SCAN+rVV10 relaxation of the stack in our DFT code, 16 runs (193 atoms): 154 to 281 s each on 16 vCPUs (AMD EPYC, Intel Xeon)."]}